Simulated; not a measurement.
{"formula": "AgC4PN4F2", "space_group": "Pbcm", "property": "effective masses", "method": {"name": "r²SCAN without spin–orbit coupling or phonons, as the bare bands' conductivity masses, averaged over each edge's carriers at 300 K", "program": "The DFT code and BoltzTraP2 26.3.1"}, "notes": ["A carrier's mass is the harmonic mean over directions.", "The distance to the next band is the least at one k-point, among the states within 0.1 eV of the edge.", "A density-of-states mass gives the effective density of states at 300 K, and can lie under the conductivity mass where a band isn't parabolic.", "Values are capped at 50 mₑ. A heavier mass is only rough, and the interpolation's noise can make it far too light.", "Coordinates of k are in the reciprocal axes of the conventional cell.", "The remaining notes are on the crystal's structure and ground state.", "r²SCAN puts Cu's and Ag's filled d levels too high, so such a compound's gap is typically 0.6 to 1.1 eV too narrow, and can close."], "caution": "Some of these results are doubtful; see the notes after them.", "structure": {"cell": {"a": 5.868, "b": 18.685, "c": 7.889}, "sites": [["Ag", "4d", 0.1156, 0.1462, 0.25], ["C", "4d", 0.3267, 0.9782, 0.25], ["C", "4d", 0.4271, 0.2962, 0.25], ["C", "8e", 0.2452, 0.6396, 0.5862], ["P", "4d", 0.4532, 0.8876, 0.25], ["N", "4d", 0.2466, 0.0344, 0.25], ["N", "4d", 0.351, 0.2393, 0.25], ["N", "8e", 0.1197, 0.6546, 0.0205], ["F", "8e", 0.3717, 0.0891, 0.6042]], "relaxed_in": "r²SCAN", "starting_structure": "a calculated one from the Materials Cloud three-dimensional crystals database, as copied in the data set Massive Atomic Diversity"}, "values": {"electron_mass_mₑ": 11, "electron_masses_by_direction_mₑ": {"along c": 6.0, "along b": 14, "along a": 34}, "electron_density_of_states_mass_mₑ": 12, "effective_density_of_conduction_states_at_300_K_per_cm3": 1.1e+21, "conduction_bottom_at": "Γ", "distance_to_the_next_conduction_band_eV": 0.0, "hole_mass_mₑ": 38, "hole_masses_by_direction_mₑ": {"along c": 18, "along a": "over 50", "along b": "over 50"}, "hole_density_of_states_mass_mₑ": 18, "effective_density_of_valence_states_at_300_K_per_cm3": 2e+21, "valence_top_at": "zone-boundary point k = (0.5, 0, 0)", "distance_to_the_next_valence_band_eV": 0.0}, "ground_state": {"method": "r²SCAN", "program": "dft", "energy_above_hull_meV_per_atom": 572, "magnetic_order": "none"}, "notes_on_the_results": {"notes": ["Holes, whose edge lies at the zone-boundary point k = (0.5, 0, 0): 17.8 mₑ along c, 78 along a and 95 along b, with a harmonic mean of 37.7. Their density-of-states mass, with all bands and valleys, is 18.3 mₑ. At the edge's own wavevector, the next band lies 0.03 eV lower. Among the states within 0.1 eV of the edge, that vertical distance falls to zero."], "on_the_method": {"known_error": "We have no test on bands as narrow as its electrons' and holes', whose masses depend strongly on the functional, and whose real carriers often hop as small polarons."}}, "run_times": {"this_property": ["r²SCAN single point with band energies, 6 runs (48 atoms, 12 k-points): from 18 s (bands at 22 k-points) to 3.2 min (bands at 320 k-points) on 16 vCPUs (Intel Xeon), summing to 9.9 min.", "BoltzTraP2, band interpolation and Boltzmann transport (48 atoms, 24 bands, 219 irreducible k-points): 17 s on 4 vCPUs (Intel Xeon).", "Together these used 2.6 vCPU-hours."]}}